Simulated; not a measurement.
{"formula": "Nb5Sb", "space_group": "Cmmm", "property": "orbital make-up of the electronic states", "method": {"name": "r²SCAN, with Löwdin's projections of the states", "program": "our DFT code", "known_error": "In our tests on 61 crystals, our DFT code and VASP agreed within 0.05 eV on a centre and 1 point on a share nine times in ten, but another choice of orbitals often changes a share by 10 to 60% of itself, and typically moves a centre by 0.1 eV, or by 0.3 for an early metal's d and 0.7 for a metal's p."}, "notes": ["Our DFT code projects the states on free atoms' orbitals, made orthogonal by Löwdin's method, and our own script averages over energy, so counts and shares are approximate.", "A shell's centre is the mean energy of the middle 80% of its filled states, over all its element's atoms, and its marks are the means around their 10% and 90% points. Its count includes its share of the bonds, so a formally empty shell has one too.", "Energies are from the Fermi level, and states are counted down to −17 eV. A shell may have gaps between its marks, so its centre is a mean and needn't be a level. Weight in a distant band can pull a mark far out, and the centre too.", "Densities of states are of both spins, and are converged to about 5%, except beside narrow peaks and in dips. Those at the Fermi level are averaged over about 0.1 eV, so beside a steep edge they take in its tail.", "The rest of the states lies in shells that aren't named, such as most elements' outer s, or in no orbital, as between the atoms. Most metals' empty p shells aren't projected on, so their neighbours' counts and shares take in part of that weight.", "These states are calculated without spin–orbit coupling, which would split Sb 5p."], "values": {"filled_shells": {"Nb 4d": {"electrons_per_atom": 4.3, "centre_eV": -1.88, "lower_mark_eV": -4.1, "upper_mark_eV": -0.5}, "Sb 5s": {"electrons_per_atom": 1.4, "centre_eV": -10.78, "lower_mark_eV": -11.5, "upper_mark_eV": -7.4}, "Sb 5p": {"electrons_per_atom": 3.4, "centre_eV": -4.27, "lower_mark_eV": -5.8, "upper_mark_eV": -1.5}}, "states_at_the_fermi_level_per_eV_per_atom": 0.79, "mean_states_per_eV_per_atom_in_ranges_from_the_fermi_level": {"−1.5 to 0 eV": 1.13, "−0.3 to 0 eV": 0.82, "0 to 0.3 eV": 0.67, "0 to 1.5 eV": 0.68}, "shares_at_the_fermi_level_percent": {"Nb 4d": 87, "Sb 5p": 2, "the rest": 11}, "states_at_the_fermi_level_per_eV_per_atom_of_its_element": {"Nb 4d": 0.82, "Sb 5s": 0.023, "Sb 5p": 0.11}}, "structure": {"cell": {"a": 4.584, "b": 13.74, "c": 3.522}, "sites": [["Nb", "2a", 0, 0, 0], ["Nb", "4i", 0, 0.3275, 0], ["Nb", "4j", 0, 0.162, 0.5], ["Sb", "2c", 0.5, 0, 0.5]], "relaxed_in": "r²SCAN", "starting_structure": "a calculated one from the Alexandria database"}, "ground_state": {"method": "r²SCAN", "program": "our DFT code", "energy_above_hull_meV_per_atom": 80, "magnetic_order": "none"}, "notes_on_the_results": {"notes": ["Within 1.5 eV of the Fermi level the density of states, per eV and atom and averaged over about 0.1 eV, is highest (1.76) at −1.20 eV. Within 1.5 eV of the Fermi level it is lowest (0.54) at the upper end of that range."]}, "run_times": {"this_property": ["Our DFT code, r²SCAN single point with density of states (6 atoms, 640 k-points, 4,275-point k-mesh for the density of states): 21 s on 16 vCPUs (AMD EPYC)."]}}